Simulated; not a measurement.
{"defect": "interstitial O", "place": "9.4 Å from the electrode's outer plane at interface 1 and 2.8 Å from the boundary between the oxides, in the amorphous HfO₂", "stack": "amorphous HfO₂ and amorphous SiO₂ between TiN(001) electrodes with 1.7 more O per nm²", "series": ["Interstitial O, in a stack of amorphous HfO₂ and amorphous SiO₂ between TiN(001) electrodes with 1.7 more O per nm², by its depth"], "model": "The clean cell has 311 atoms and an area of 116 Å², with sides of 10.8 and 10.8 Å. It repeats the electrode and the oxide with no vacuum, so it's a shorted capacitor with two interfaces, whose outer planes of metal are 23.0 Å apart. The amorphous HfO₂ lies at interface 1 and reaches 12.2 Å from it, and the amorphous SiO₂ at interface 2. The electrode is 5 atomic planes of rock-salt TiN(001). It has r²SCAN's lattice. The oxide has 2 O atoms beyond its formula for each interface. So thin a glass lies partly in layers along the electrodes. The clean stack has fields of its own, which a charged defect feels: its bands fall towards the boundary between the oxides from both sides, by about 1.2 eV through the SiO₂. The learned potential PET-MAD melted the oxide and cooled it over 19 ps to its bulk's density, with springs that kept the electrode whole, the silica fully bonded and the layers from mixing. r²SCAN took the lowest of 3 such stacks, tried 56 local disturbances on it (none of the last round lowered it by over 0.06 eV), and relaxed its atoms and period. It is one model, and a real interface has many structures. A barrier comes from a straight line through the oxide's inner potentials, extended towards the metal, though in a glass they can bend. ", "method": "Plane-wave PAW DFT, with waves that fade out about a cutoff of 510 eV and end at 561, a shifted 2×2×1 k-mesh and 0.2 eV of Gaussian smearing, extrapolated to none. The meta-GGA r²SCAN and the screened hybrid HSE06 each relaxed all the atoms, and the meta-GGA LAK is a single point on r²SCAN's structures. Each functional's last run had a search for lower electronic states, and a free spin unless a note says otherwise. A hybrid gives the oxide the widest gap of these, and is the least suited to the metal. The learned potential PET-MAD relaxed 28 starts at this site. r²SCAN relaxed 3 of the resulting forms, and then the lowest with its ions moved as for a higher and a lower charge. HSE06 began from r²SCAN's lowest, from any near rival of another charge, and with those moves if a level lay near the Fermi level. Before r²SCAN's lowest form was chosen, another learned potential relaxed 64 distortions of the best so far, and r²SCAN relaxed 3 of the new forms that it gave. The lattice is the clean stack's. Every formation energy includes r²SCAN's step to a 4×4×1 mesh, which is +0.03 eV. The oxide's band edges are its bulk's in the same functional, lined up by the potential at its inner atoms. A glass's lie in the tails of its bands. The cell is neutral, so any charge on the defect comes from the electrodes, whose Fermi level sets it. Every value is for this cell's 8.6 × 10¹³ defects per cm², with no correction to a lone defect. Inside the oxide that density favours smaller charges, lowers a positive defect's levels and raises a negative one's. No value has vibrations or temperature.", "known_errors": "Against 10 measured barriers for electrons, in stacks with stoichiometric interfaces, HSE06 was 1.34 eV off on average (42% of their size), mostly too low. That failed our check, as it did no better between like cases than predicting no change. Against 8 measured barriers for electrons, in stacks with oxidised interfaces, HSE06 was 0.80 eV off on average (25% of their size), mostly too low. That failed our check, as it did no better between like cases than predicting no change. A defect's shift of the barrier had the measured sign in 9 of 9 cases in HSE06, as a median over sites, though 7 of those medians were under 0.1 eV. No formation energy or size of a shift was checked. Where this model's barriers differ from a real gate's, a defect inside the oxide can take another charge there, and its energy differs by about its charge times that. In r²SCAN, doubling the cell's area (at one k-point) lowered the formation energies of charged defects inside the oxide by 0.07 to 0.21 eV in HfO₂ (four cases, averaging 3.5% of their mean size) and by 0.4 to 0.5 eV in SiO₂ (three, 23%). It moved two in amorphous Al₂O₃ by −0.1 and +0.7 eV, the second of which had rebuilt the small cell's glass, and two at an interface by up to 0.06 eV. A harder search, from other random starts, agreed within 0.02 eV in 22 of 23 sampled cases, and lowered one O vacancy in a glass by 1.4 eV (23%). Both used only PET-MAD. Further starts from another learned potential lowered 5 of 50 cases by over 0.1 eV, by a median of 0.4 eV (19%) and up to 4.8, and the method says whether this case had those. No search annealed, so a lower form can still be missed, above all in a glass.", "notes": ["In r²SCAN O202 has left its site, 8.1 Å from the electrode's outer plane at interface 1, in the amorphous HfO₂, for a place 1.7 Å away and 6.6 Å from the electrode's outer plane at interface 1, in the amorphous HfO₂. So the values are of the defect together with that rearrangement.", "In HSE06 and r²SCAN the bonding also changed over 5 Å from the defect (9 bonds), which is particular to this model, and the bands' shifts include that dipole. Atoms there moved by up to 1.2 Å, so in another cell the energy could differ by half an eV or more.", "Only places within 3 to 4 Å of one void were tried, and in a glass a search from 1 Å away has ended half an eV apart."], "conventions": "A formation energy exchanges atoms with O₂ molecules. Edges and peaks count from the Fermi level, and the near atoms' places from the defect, with z rising through the oxide from interface 1 to 2. The barrier runs from the Fermi level to the oxide's conduction edge, and HSE06's is for its own relaxed stack. The bands' shift fades towards a far electrode because the two are shorted. A peak is one in the density of Kohn–Sham states on the oxide's atoms near the defect, between −5 and +2.8 eV, and isn't a charge transition level. An orbital of both spins that lay wholly on those atoms would count as two states. The defect's charge state counts from the clean site, and is inferred from the count of electrons, the spin and the electrode's gain of Bader electrons, where those agree. Other charge states are given if they were found within 0.7 eV in r²SCAN, or 0.35 in HSE06. The electrode's gain is a tenth to four fifths of the charge, since the oxide's polarisation offsets part of it, and its outer layer can take part.", "formation_energy_eV": {"HSE06": -6.04, "LAK": -6.53, "r²SCAN": -6.2}, "inferred_charge_state": {"HSE06": "−2", "LAK": "−2", "r²SCAN": "−2"}, "agreement_of_the_functionals": {"formation_energy": "the same sign in all, with a spread of 0.49 eV, or 8% of its mean size"}, "relaxed_structure": {"HSE06": {"bonds_angstrom": {"O312": {"Hf152": 2.06, "Hf172": 2.15, "Hf131": 2.16}}, "new_bonds_between_host_atoms_angstrom": {"Hf131–O212": 2.48, "O135–Hf190": 2.15, "Hf136–O194": 2.15, "Hf136–O197": 2.54, "Hf136–O225": 2.03, "Hf137–O178": 2.28, "O142–Hf216": 2.24, "O150–Hf220": 2.15, "O154–Hf218": 2.09, "O158–Hf216": 2.56, "O179–Hf199": 2.15, "Hf182–O288": 2.11, "Hf196–O202": 2.15, "Hf200–O202": 2.13, "Hf220–O247": 2.3}, "broken_bonds_angstrom": {"N111–Hf199": 3.27, "Hf131–O225": 3.84, "Hf133–O183": 3.09, "O134–Hf220": 3.4, "Hf136–O142": 4.36, "Hf136–O179": 3.57, "Hf136–O202": 3.17, "O144–Hf182": 3.22, "Hf152–O202": 3.42, "O167–Hf190": 3.02, "O184–Hf220": 3.65, "O203–Hf227": 3.36, "O209–Hf218": 3.13}, "largest_move_of_a_host_atom_angstrom": {"within 5 Å": 1.77, "beyond": 1.21}, "near_atoms_angstrom": {"O312": [0.0, 0.0, 0.0], "Hf152": [-1.66, -0.88], "Hf172": [1.85, 0.02, -1.09], "Hf131": [-0.66, -0.15, 2.05], "O225": [1.62, 1.89, -0.27], "O231": [-2.34, 0.35, 1.03], "O222": [-1.71, -2.0], "O187": [1.2, -0.98, 2.57], "O192": [-1.24, -0.13, -2.75], "O212": [-1.56, -2.34, 1.31], "O144": [-2.83, -0.87, -1.13], "O202": [1.18, 0.98, -2.78], "O185": [-0.27, 1.66, 2.72], "O197": [-1.42, 2.85, 0.4], "O173": [0.88, -3.09, 0.47], "O161": [-0.75, 2.48, -1.99], "O189": [2.93, -1.66, -0.12]}}, "r²SCAN": {"bonds_angstrom": {"O312": {"Hf152": 2.05, "Hf172": 2.15, "Hf131": 2.16}}, "new_bonds_between_host_atoms_angstrom": {"Hf131–O212": 2.45, "O135–Hf190": 2.19, "Hf136–O197": 2.5, "Hf136–O225": 2.03, "Hf137–O178": 2.3, "O142–Hf216": 2.23, "O150–Hf220": 2.15, "O154–Hf218": 2.1, "O158–Hf216": 2.59, "O179–Hf199": 2.16, "Hf182–O288": 2.11, "Hf196–O202": 2.15, "Hf200–O202": 2.12, "Hf220–O247": 2.32}, "broken_bonds_angstrom": {"N111–Hf199": 3.25, "Hf131–O225": 3.81, "Hf133–O183": 3.06, "O134–Hf220": 3.39, "Hf136–O142": 4.38, "Hf136–O179": 3.53, "Hf136–O202": 3.19, "O144–Hf182": 3.22, "Hf152–O202": 3.4, "O167–Hf190": 2.95, "O184–Hf220": 3.65, "O203–Hf227": 3.34, "O209–Hf218": 3.11}, "largest_move_of_a_host_atom_angstrom": {"within 5 Å": 1.7, "beyond": 1.09}}}, "other_minima_without_the_electronic_search": {"r²SCAN": [{"eV_higher": 1.36, "bonded_to": "three Hf"}, {"eV_higher": 1.62, "bonded_to": "three Hf"}, {"eV_higher": 6.9, "bonded_to": "two Hf and one O"}]}, "electrons": {"HSE06": {"oxide_edges_nearest_the_defect_in_the_clean_stack_eV": {"valence": -4.38}, "those_edges_as_the_layer_of_defects_shifts_them_eV": {"valence": -4.36, "conduction": 1.19}, "peaks_that_it_adds_in_that_gap": "none found", "bader_electrons_gained_by_the_electrode": -0.96, "bader_charges": {"Hf152": 2.74, "Hf172": 2.81, "Hf131": 2.77}, "their_changes_from_the_clean_stack": {"Hf152": -0.02, "Hf172": 0.06, "Hf131": 0.01}, "spin_on_the_near_atoms_muB": 0.0, "shift_of_the_oxide's_bands_eV_by_distance_from_that_interface": {"5 Å": 0.25, "8 Å": 0.05, "12 Å": 0.11, "15 Å": 0.09, "19 Å": 0.02}}, "LAK": {"oxide_edges_nearest_the_defect_in_the_clean_stack_eV": {"valence": -3.74}, "those_edges_as_the_layer_of_defects_shifts_them_eV": {"valence": -3.67, "conduction": 0.91}, "peaks_that_it_adds_in_that_gap": "none found", "bader_electrons_gained_by_the_electrode": -0.96, "bader_charges": {"Hf152": 2.75, "Hf172": 2.81, "Hf131": 2.77}, "their_changes_from_the_clean_stack": {"Hf152": -0.02, "Hf172": 0.06, "Hf131": 0.01}, "spin_on_the_near_atoms_muB": 0.0, "shift_of_the_oxide's_bands_eV_by_distance_from_that_interface": {"5 Å": 0.28, "8 Å": 0.11, "12 Å": 0.17, "15 Å": 0.14, "19 Å": 0.04}}, "r²SCAN": {"oxide_edges_nearest_the_defect_in_the_clean_stack_eV": {"valence": -3.6}, "those_edges_as_the_layer_of_defects_shifts_them_eV": {"valence": -3.54, "conduction": 0.91}, "peaks_that_it_adds_in_that_gap": "none found", "bader_electrons_gained_by_the_electrode": -0.94, "bader_charges": {"O312": -1.36, "Hf152": 2.7, "Hf172": 2.76, "Hf131": 2.72}, "their_changes_from_the_clean_stack": {"Hf152": -0.02, "Hf172": 0.06, "Hf131": 0.01}, "spin_on_the_near_atoms_muB": 0.0, "shift_of_the_oxide's_bands_eV_by_distance_from_that_interface": {"5 Å": 0.26, "8 Å": 0.11, "12 Å": 0.16, "15 Å": 0.14, "19 Å": 0.04}}}, "run_times": ["search of the defect's forms with the learned potential PET-MAD (312 atoms): 852 s on 16 vCPUs (AMD EPYC).", "relaxation with r²SCAN, 2 runs (311 atoms): 142 to 557 s each on 16 vCPUs (AMD EPYC).", "single point with r²SCAN, 4 runs (311 to 312 atoms): 472 to 1,839 s each on 32 vCPUs (AMD EPYC, AMD EPYC 9755, Intel Xeon).", "relaxation with r²SCAN, 8 runs (312 atoms): 476 to 2,170 s each on 32 vCPUs (AMD EPYC, AMD EPYC 9755, Intel Xeon).", "relaxations with a learned potential, and not DFT (312 atoms): 12 s on one shared H100.", "single point with HSE06, 2 runs (311 to 312 atoms): 318 to 339 s each on one H100.", "relaxation with HSE06 (311 atoms): 56 s on one H100.", "single point with HSE06 (311 atoms): 262 s on one H200.", "relaxation with HSE06 (312 atoms): 2,204 s on 60 vCPUs (AMD EPYC).", "relaxation with HSE06 (311 atoms): 2,354 s on 32 vCPUs (AMD EPYC).", "single point with LAK, 2 runs (311 to 312 atoms): 738 to 3,148 s each on 32 vCPUs (AMD EPYC, Intel Xeon)."]}